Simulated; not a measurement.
{"formula": "CaNi4Zn", "space_group": "F-43m", "property": "optical response and colour of a metal", "method": {"name": "r²SCAN", "program": "dft", "known_error": "In our tests on 21 metals, its reflectance near 633 nm missed the measured one by 4 percentage points in the median, but by 19 to 28 in copper, TiN and AuAl₂, and in an earlier test by 38 in VN."}, "notes": ["The spectrum is that of independent particles, without local fields or spin–orbit coupling. The free electrons' damping isn't calculated, but taken as 0.1 eV. The transitions between bands are smeared by 0.1 eV, and their lifetimes, which would smooth peaks and dips, are left out.", "A reflectance is a flat surface's at normal incidence, and the colour is that of its mirror reflection in daylight. They and ε are means over polarisations. The film is free-standing and has that mean ε, and the sunlight is AM1.5G. The sphere is far smaller than the wavelength, and a value for a range is a mean over photon energy.", "These are the figures of the magnetic order that is given, and can change much with that order. The plasma energy and colour can be far off if the moments are false.", "The lowest plasmon is taken as the first energy at which ε₁ rises through zero with an ε₂ under 2, or under 5 if that zero is sharp. The strongest peak of energy loss can lie far higher. Over 8 eV ε₁ often grazes zero, so the plasmon can be many eV wide, and another zero could have counted. Its energy hasn't been tested against measurement."], "caution": "The crystal's structure or ground state is in some doubt; see the notes after the results.", "structure": {"cell": {"a": 6.848}, "sites": [["Ca", "4a", 0, 0, 0], ["Ni", "16e", 0.624, 0.624, 0.624], ["Zn", "4c", 0.25, 0.25, 0.25]], "relaxed_in": "r²SCAN", "starting_structure": "a calculated one from the Alexandria database"}, "values": {"unscreened_plasma_energy_of_free_electrons_eV": 3.35, "lowest_plasmon_eV": 9.6, "interband_onset_eV": null, "reflectance_percent": {"450 nm": 55, "550 nm": 66, "633 nm": 67, "650 nm": 67}, "permittivity_at_633_nm": {"ε1": -11, "ε2": 20}, "interband_ε2": {"0.5 eV": 75, "0.75 eV": 55, "1 eV": 52, "1.25 eV": 42, "1.5 eV": 33, "2 eV": 19, "3 eV": 8.0, "5 eV": 5.7}, "plasmonic_quality_−ε1/ε2_at_633_nm": 0.57, "colour_CIELAB": {"L*": 85, "a*": -3, "b*": 9, "C*": 10}, "sunlight_absorbed_by_an_opaque_piece_percent": 35, "daylight_through_a_10_nm_film_percent": 26, "absorption_of_a_small_sphere_in_water_um2_per_um3": {"400 to 700 nm": 22, "700 to 1350 nm": 3.8}, "mean_interband_ε2_from_800_to_2500_nm": 49}, "ground_state": {"method": "r²SCAN", "program": "dft", "energy_above_hull_meV_per_atom": 70, "magnetic_order": "ferromagnetic"}, "notes_on_the_results": {"notes": ["The mean ε₁ first rises through zero at 4.23 eV, but with an ε₂ of 6.8 that is too damped to count as a plasmon. The lowest zero that is sharp, or has little loss, is the plasmon at 9.60 eV.", "Up to 8 eV, the mean ε₂ of the transitions between bands has a local peak of 8.9 at 4.5 eV. It is already over 1 at 0.3 eV, the lowest energy that is looked at, so no onset is given. A clear window, in which it stays under 1 just above the plasmon, is looked for only where the plasmon lies under 5 eV.", "Between 0.5 and 5 eV, a small sphere of it in water absorbs with its most prominent peak at 4.12 eV, where its cross-section for each volume is 58 μm² per μm³ and ε is −1.0 + 6.7i. By 5 eV that cross-section has risen further, to 88. The sphere's plasmon needs ε₁ near −3.5 and a small ε₂.", "The remaining notes are on the crystal's structure and ground state.", "The crystal lies 70 meV per atom above another structure of this formula, one built by analogy with a form of LaNi₄Zn, in space group P-6m2.", "DFT often gives a metal weak moments that the real one lacks, so this one's may not be real."]}, "run_times": {"this_property": ["r²SCAN single point with independent-particle optics (6 atoms, 10×10×10 k-mesh, 99 bands, k·p interpolation between the k-points, spin-polarised): 2.1 min on 4 vCPUs (Intel Xeon)."]}}